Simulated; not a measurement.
{"formula": "CuGa5O8", "space_group": "F-43m", "property": "band gap", "method": {"name": "HSE06, without phonons or spin–orbit coupling, but for the values that name the coupling", "program": "dft", "known_error": "In our tests on 80 compounds of Cu or Ag, HSE06 missed the measured gap by 0.35 eV on average, and was usually too narrow."}, "notes": ["HSE06's band edges were sought on its k-mesh, at points where the ground state's bands lie at or near their edges, and where its own levels pointed to a narrower gap. So a place that symmetry doesn't fix is usually taken from those bands, and is only rough.", "The change that spin–orbit coupling makes to the gap is from HSE06 made self-consistent with it.", "Coordinates of k are in the reciprocal axes of the conventional cell.", "The remaining notes are on the crystal's structure and ground state.", "r²SCAN binds monovalent Cu in oxides too weakly against divalent Cu and the metal, by about 0.1 eV for each Cu atom in our test against measurement. So it makes Cu₂O unstable against CuO and Cu, though the real one is stable.", "r²SCAN puts Cu's and Ag's filled d levels too high, so such a compound's gap is typically 0.8 to 1.5 eV too narrow, and can close."], "structure": {"cell": {"a": 8.326}, "sites": [["Cu", "4a", 0, 0, 0], ["Ga", "4c", 0.25, 0.25, 0.25], ["Ga", "16e", 0.6284, 0.6284, 0.6284], ["O", "16e", 0.3833, 0.3833, 0.3833], ["O", "16e", 0.862, 0.862, 0.862]], "relaxed_in": "r²SCAN", "starting_structure": "a calculated one from the Alexandria database"}, "values": {"band_gap_eV": 0.34, "gap_type": "indirect", "valence_top_at": "near k = (0.4, 0.4, 0)", "conduction_bottom_at": "Γ", "least_direct_gap_eV": 0.39, "least_direct_gap_at": "Γ", "band_gap_with_spin_orbit_eV": 0.28, "gap_type_with_spin_orbit": "indirect, but nearly direct", "valence_top_with_spin_orbit_at": "L", "least_direct_gap_with_spin_orbit_eV": 0.3}, "ground_state": {"method": "r²SCAN", "program": "dft", "energy_above_hull_meV_per_atom": 82, "band_gap_eV": 0.0, "magnetic_order": "none"}, "run_times": {"this_property": ["HSE06 single point with band energies, 2 runs (14 atoms, 5×5×5 k-mesh): 34 s (bands at 2 k-points) and 1.9 min (bands at 7 k-points) on 16 vCPUs.", "HSE06 single point (14 atoms, 5×5×5 k-mesh): 30 s on 16 vCPUs (Intel Xeon).", "r²SCAN+SOC single point with band energies (14 atoms, 6×6×6 k-mesh, with a search for the band edges over many further k-points): 12 s on 16 vCPUs (AMD EPYC).", "HSE06+SOC single point with band energies, 2 runs (14 atoms, 5×5×5 k-mesh, bands at 2 k-points): 2.8 to 2.9 min each on 32 vCPUs (AMD EPYC).", "Together these used 3.9 vCPU-hours."]}}